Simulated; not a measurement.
{"formula": "CsPbBr3", "space_group": "Pnma", "property": "an insulator's optical gap, which is its quasiparticle gap less the exciton's binding", "method": {"name": "G₀W₀ with the Wannier–Mott model, starting from the crystal as relaxed in r²SCAN+rVV10", "program": "dft", "as_run": ["Optical gap by G₀W₀, with the Wannier–Mott model in place of the Bethe–Salpeter equation, in the DFT code, from r²SCAN's states on its structure from r²SCAN+rVV10. Spin–orbit coupling, phonons and the ions' screening are left out."], "by_quantity": ["optical gap: G₀W₀ and the Wannier–Mott model, for the lowest exciton, which may be dark or indirect; with the binding by the Wannier–Mott model"], "in_general": "The lowest singlet exciton's binding energy is taken off G₀W₀'s gap from r²SCAN, which copper can make 1 eV too low. Spin–orbit coupling, phonons and the ions' screening are left out. The result missed 45 measured optical gaps above 3 eV by 0.4 eV on average, against HSE06's 0.8. It was 0.3 eV too high in d⁰ and f⁰ oxides under 5 eV, probably partly because our basis is incomplete, and averaged 0.3 too low above 5 eV. The DFT code calculates the quasiparticle levels and solves the equation. Our own scripts extrapolate both in k-points and basis, subtract the binding from the gap, and use the Wannier–Mott formula for an exciton that is too wide.", "caveats": ["No parameter was fitted to measurement, but r²SCAN is G₀W₀'s usual start here because it came nearest to measured gaps in tests, which may have included this crystal."]}, "notes": ["Optical gap by G₀W₀, with the Wannier–Mott model in place of the Bethe–Salpeter equation, in the DFT code, from r²SCAN's states on its structure from r²SCAN+rVV10. Spin–orbit coupling, phonons and the ions' screening are left out."], "caution": "Some of these results are doubtful; see the notes after them.", "values": {"optical_gap_by_G₀W₀_and_the_Wannier–Mott_model_in_eV": "3.55 (with the binding by the Wannier–Mott model)", "energy_of_the_lowest_direct_exciton_by_G₀W₀_and_the_Wannier–Mott_model_in_eV": 3.55, "excess_of_the_least_direct_gap_over_the_band_gap_by_G₀W₀_before_the_exciton_in_eV": 0, "binding_energy_of_the_exciton_that_the_optical_gap_counts_in_eV": "0.12 (by the Wannier–Mott model)", "band_gap_by_G₀W₀_before_the_exciton_in_eV": 3.67, "is_found_to_have_a_dark_or_weak_lowest_exciton_with_no_bright_line_within_0.4_eV_(counted_as_no_if_its_brightness_isn't_calculated)": false}, "structure": {"cell": {"a": 8.434, "b": 11.736, "c": 7.909}, "sites": [["Cs", "4c", 0.0727, 0.25, 0.4746], ["Pb", "4a", 0, 0, 0], ["Br", "4c", 0.4958, 0.25, 0.57], ["Br", "8d", 0.196, 0.5362, 0.6891]], "relaxed_in": "r²SCAN+rVV10", "starting_structure": "a measured one from the Crystallography Open Database"}, "notes_on_the_results": {"notes": ["Band gap by G₀W₀: 3.67 eV, direct, at Γ.", "The exciton is too wide for the equation's k-meshes, so its binding there isn't settled. The Wannier–Mott model stands in, with r²SCAN's masses and an electronic permittivity of 4.09 by perturbation theory. It gives a binding energy of 0.12 eV. The exciton's brightness isn't calculated.", "Optical gap: 3.55 eV, with a numerical error of about 0.09 eV.", "Spin–orbit coupling narrows r²SCAN's gap by 1.11 eV, which isn't included."], "on_the_method": {"caveats": ["The exciton is too wide for the equation's k-meshes, so its binding there isn't settled. The Wannier–Mott model stands in, with r²SCAN's masses and an electronic permittivity of 4.09 by perturbation theory. It gives a binding energy of 0.12 eV."], "uncertainty_of_the_calculation": {"optical gap": "0.09 eV"}}}, "run_times": {"this_calculation": ["G₀W₀@r²SCAN quasiparticle energies with their ground state, 4 runs (20 atoms): from 2.9 min (1 k-point, 2,077 bands, 105 eV screening cutoff) to 8.8 min (8 k-points, 1,866 bands, 100 eV screening cutoff) on 16 vCPUs (AMD EPYC), summing to 25 min.", "G₀W₀@r²SCAN quasiparticle energies with their ground state (20 atoms, 1 k-point, 1,866 bands, 100 eV screening cutoff): 3.4 min on 4 vCPUs (AMD EPYC).", "G₀W₀@r²SCAN quasiparticle energies with their ground state (20 atoms, 1 k-point, 7,616 bands, 260 eV screening cutoff): 22 min on 60 vCPUs (AMD EPYC).", "r²SCAN+rVV10 single point with band energies (20 atoms, 18 k-points, bands at 1 k-point): 21 s on 4 vCPUs (AMD EPYC).", "r²SCAN single point (20 atoms, 18 k-points): 10 s on 4 vCPUs (AMD EPYC).", "r²SCAN single point (20 atoms, 72 k-points): 16 s on 16 vCPUs (Intel Xeon).", "r²SCAN single point with band energies, 3 runs (20 atoms): from 22 s (72 k-points, bands at 10 k-points) to 32 s (18 k-points, bands at 47 k-points) on 16 vCPUs, summing to 78 s.", "r²SCAN single point with band energies (20 atoms, 18 k-points, bands at 4 k-points): 13 s on 4 vCPUs (AMD EPYC).", "r²SCAN DFPT permittivity and Born charges with their ground state (20 atoms, 36 k-points, 384-point k-mesh for the field's response in a reduced basis): 4.2 min on 16 vCPUs (AMD EPYC).", "BSE@r²SCAN singlet and triplet excitons with their ground state and RPA screening, 4 runs (20 atoms, 4 valence and 6 conduction bands, 629 empty bands in the screening, 50 eV screening cutoff): from 55 s (8 k-points) to 5.4 min (32 k-points) on 16 vCPUs (AMD EPYC), summing to 9.7 min.", "r²SCAN+SOC single point with band energies (20 atoms, 18 k-points, with a search for the band edges over many further k-points): 11 min on 16 vCPUs (AMD EPYC).", "Together these used 35 vCPU-hours."]}}